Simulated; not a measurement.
{"reaction": "Zr(NMe2)4(PMe3) → Zr(NMe2)4 + PMe3", "what": "Loss of PMe3 from tetrakis(dimethylamido)(trimethylphosphine)zirconium as a neutral molecule, in the gas", "ligands": {"NMe2": "dimethylamido", "PMe3": "trimethylphosphine"}, "about": "Each species is calculated as one uncharged molecule in vacuum, in its lowest form found, whatever its form in a real solid, liquid or vapour. Molecules are chosen to fill series, and some have never been made.", "series": ["Loss of PMe3 from M(NMe2)4(PMe3) as a neutral molecule, in the gas", "Loss of L from Zr(NMe2)4L as a neutral molecule, in the gas", "Loss of PMe3 from Zr(PMe3)Z4 as a neutral molecule, in the gas"], "method": {"program": "The DFT code, in Gaussian basis sets, with all electrons and scalar relativity (X2C).", "structures": "Shapes, conformers and spins were searched with the learned potential OrbMol-v2. The lowest few of each spin were then relaxed in PBE0-D3(BJ), which also gave the harmonic vibrations. That used x2c-TZVPPall on C and H, and the energies' basis on other atoms.", "energies": "Single points on those structures, each with a search for lower electronic states, in x2c-TZVPPall (quadruple zeta from K on) with added diffuse functions, and with no counterpoise correction. Open shells are unrestricted, and so is a singlet where that lowers it. Each species has the spin that is lowest in ωB97M-V, which is the main method. ωB97M(2) is a double hybrid.", "thermal_terms": "An ideal gas at 1 bar, of rigid rotors with PBE0-D3(BJ)'s unscaled harmonic vibrations. The entropy of modes under about 100 cm⁻¹ is damped by Grimme's formula. Only one conformer counts, so entropies and free energies of floppy molecules are rough. All the methods share these terms, and the spin–orbit shift.", "charges_and_bond_orders": "Intrinsic charges and spin populations come from the DFT code's own form of intrinsic atomic orbitals, and bond orders are Wiberg–Mayer indices in similar orbitals.", "spin_orbit_coupling": "Its shift is that of self-consistent two-component PBE0, in a triple-zeta basis with spin–orbit core potentials on heavy atoms. A light degenerate radical has its first-order lowering instead, and a free F, Cl or Br atom has its hydride's shift plus that lowering (an atom's from the DFT code's built-in PBE atom)."}, "check_against_measurements": "This reaction counts as unchecked, as the check had too few cases like it. On 25 measured binding enthalpies of neutral ligands (mostly CO on transition metals, and amines and ethers on group 13), ωB97M-V is off by a mean of 13 kJ/mol (12%), and misses the marks that were set beforehand.", "check_of_the_search": "Of 139 random reactions that were searched again, with 2.5 times the effort and other random starts, 0 of 263 species and 2 of 32 saddles came out over 4 kJ/mol lower. The largest fall in a barrier was 41 kJ/mol (13%). The reaction enthalpies moved by a mean of 0.1 kJ/mol (0.04%). That leaves out 1 whose repeat hadn't ended.", "products_less_reactants": {"enthalpy_at_298_K_kJ_per_mol": {"ωB97M-V": 49.7, "PBE0-D3(BJ)": 54.0, "r²SCAN-D4": 45.7, "ωB97M(2)": 49.1}, "agreement": "The 4 values agree on its sign. They span 8 kJ/mol, or 17% of ωB97M-V's.", "its_parts_kJ_per_mol": {"ωB97M-V electronic energy": 54.4, "spin–orbit shift": 0.0, "PBE0-D3(BJ) zero-point energy": -4.2, "heating to 298 K": -0.5}, "PBE0-D3(BJ)_entropy_at_298_K_J_per_mol_K": 177, "ωB97M-V_Gibbs_energy_at_1_bar_kJ_per_mol": {"298 K": -3, "500 K": -40, "700 K": -76}, "D3(BJ)_dispersion's_part_of_PBE0's_value_kJ_per_mol": 39.9}, "the_broken_bond_in_PBE0-D3(BJ)": {"ligand": "PMe3", "distances_Å": {"Zr–P": 2.94}, "bond_order": 0.28, "relaxed_force_constant_N_per_m": 42, "ligand's_intrinsic_charge_e": 0.17, "ligand's_Bader_charge_e": 0.05, "electronic_energy_to_part_the_unrelaxed_fragments_kJ_per_mol": 86, "their_relaxation_afterwards_kJ_per_mol": {"the rest": -26, "the ligand": -2}}, "ceilings_on_the_rate": {"method": "A rough ceiling, as no path was searched: the equilibrium constant, times the rate at which the two products would rejoin if every collision of hard spheres 5 Å across did so, and at most kT/h. A barrier to rejoining, a change of spin or the need to line up makes the real rate lower, perhaps by powers of ten. It's the forward rate alone, in the high-pressure limit, so a small molecule at a reactor's pressure can be far slower, and a surface far faster. The rates aren't checked against measurements, and an error of 10 kJ/mol changes one 8-fold at 300 °C. The methods share their entropies, whose error can be tenfold too, and isn't in the spread.", "200 °C": "In every method it's at the cap that kT/h sets, 10^13.0 per s, so the energies don't limit it.", "300 °C": "In every method it's at the cap that kT/h sets, 10^13.1 per s, so the energies don't limit it.", "400 °C": "In every method it's at the cap that kT/h sets, 10^13.1 per s, so the energies don't limit it."}, "species": [{"species": "Zr(NMe2)4(PMe3)", "name": "tetrakis(dimethylamido)(trimethylphosphine)zirconium", "formula": "C11H33N4PZr", "spin": "singlet", "starts_relaxed": {"by the learned potential": 56, "by DFT, until clearly higher": 3}, "in_PBE0-D3(BJ)": {"bonds_to_the_centre": [{"ligand": "NMe2", "count": 4, "distances_Å": {"Zr–N": 2.076}, "bond_order": 0.9, "relaxed_force_constant_N_per_m": 248, "ligand's_intrinsic_charge_e": -0.38}, {"ligand": "PMe3", "count": 1, "distances_Å": {"Zr–P": 2.94}, "bond_order": 0.28, "relaxed_force_constant_N_per_m": 42, "ligand's_intrinsic_charge_e": 0.17}], "angles_degrees": {"N–Zr–N": [94, 99, 116, 117, 122], "N–Zr–P": [79, 84, 174]}, "centre's_charge_e": {"intrinsic": 1.32, "Bader": 2.4}, "dipole_moment_D": 3.66, "highest_filled_level_eV": -5.1, "orbital_gap_eV": 4.73, "zero_point_energy_kJ_per_mol": 1150.6, "entropy_at_298_K_J_per_mol_K": 762, "strongest_harmonic_infrared_bands_[cm⁻¹,km/mol]": [[985, 564], [2933, 366], [2947, 669], [2957, 224], [2976, 425]], "atoms_Å": "Zr 0.000 0.000 0.000; C -1.137 -1.368 -2.505; N -1.029 -1.450 -1.072; C -1.751 -2.575 -0.551; H -2.186 -1.317 -2.835; H -0.685 -2.239 -3.006; H -0.637 -0.471 -2.880; H -1.728 -2.587 0.542; H -1.342 -3.539 -0.899; H -2.811 -2.557 -0.850; C -2.067 1.960 -0.964; N -0.653 1.694 -1.009; C 0.047 2.687 -1.768; H -2.593 1.195 -0.382; H -2.520 1.970 -1.969; H -2.293 2.933 -0.499; H -0.079 3.698 -1.347; H 1.116 2.469 -1.792; H -0.307 2.739 -2.811; C 2.871 1.148 0.232; N 1.988 0.280 -0.497; C 2.559 -0.146 -1.745; H 3.121 2.058 -0.337; H 2.418 1.464 1.176; H 3.828 0.658 0.475; H 2.793 0.704 -2.405; H 1.872 -0.802 -2.286; H 3.500 -0.702 -1.603; C -0.359 1.865 2.416; N -0.553 0.522 1.932; C -1.202 -0.304 2.908; H 0.075 2.498 1.638; H 0.311 1.898 3.290; H -1.308 2.331 2.722; H -1.415 -1.298 2.506; H -2.163 0.124 3.234; H -0.593 -0.441 3.818; C 0.450 -3.650 2.319; P 1.226 -2.319 1.327; C 2.535 -1.755 2.468; C 2.169 -3.299 0.110; H -0.288 -4.177 1.714; H -0.061 -3.216 3.180; H 1.194 -4.366 2.673; H 3.126 -2.588 2.855; H 3.190 -1.060 1.942; H 2.076 -1.221 3.300; H 2.817 -2.632 -0.458; H 2.774 -4.072 0.588; H 1.472 -3.766 -0.587"}}, {"species": "Zr(NMe2)4", "name": "tetrakis(dimethylamido)zirconium (TDMAZ)", "formula": "C8H24N4Zr", "spin": "singlet", "starts_relaxed": {"by the learned potential": 32, "by DFT, until clearly higher": 2}, "in_PBE0-D3(BJ)": {"bonds_to_the_centre": [{"ligand": "NMe2", "count": 4, "distances_Å": {"Zr–N": 2.047}, "bond_order": 0.94, "relaxed_force_constant_N_per_m": 269, "ligand's_intrinsic_charge_e": -0.34}], "angles_degrees": {"N–Zr–N": [108, 109, 110, 111]}, "centre's_charge_e": {"intrinsic": 1.39, "Bader": 2.39}, "dipole_moment_D": 0.2, "highest_filled_level_eV": -5.68, "orbital_gap_eV": 5.37, "zero_point_energy_kJ_per_mol": 851.0, "entropy_at_298_K_J_per_mol_K": 625, "strongest_harmonic_infrared_bands_[cm⁻¹,km/mol]": [[541, 218], [984, 569], [1287, 212], [2960, 1021], [2992, 412]], "atoms_Å": "Zr 0.000 0.000 0.000; C -2.975 0.766 -0.880; N -1.595 0.504 -1.180; C -1.305 0.581 -2.590; H -3.282 1.771 -1.206; H -3.647 0.049 -1.376; H -3.153 0.695 0.195; H -1.902 -0.133 -3.176; H -0.250 0.349 -2.787; H -1.496 1.584 -3.000; C 2.268 -2.052 -0.642; N 0.865 -1.734 -0.676; C 0.091 -2.760 -1.329; H 2.686 -2.181 -1.652; H 2.837 -1.256 -0.154; H 2.462 -2.985 -0.092; H -0.968 -2.485 -1.364; H 0.164 -3.724 -0.803; H 0.422 -2.931 -2.364; C 2.409 1.508 1.038; N 1.392 1.513 0.017; C 1.496 2.656 -0.850; H 2.286 0.649 1.708; H 2.371 2.412 1.664; H 3.422 1.449 0.613; H 0.708 2.642 -1.607; H 1.401 3.602 -0.295; H 2.463 2.687 -1.374; C -1.067 0.834 2.648; N -0.641 -0.333 1.916; C -0.687 -1.531 2.709; H -0.995 1.735 2.028; H -2.113 0.753 2.982; H -0.451 1.009 3.543; H -0.350 -2.388 2.124; H -0.043 -1.458 3.599; H -1.704 -1.745 3.067"}}, {"species": "PMe3", "name": "trimethylphosphine", "formula": "C3H9P", "smiles": "CP(C)C", "spin": "singlet"}], "run_times": ["search over shapes, conformers and spins, with the learned potential OrbMol-v2, 3 runs (13 to 50 atoms): 17 to 1,536 s each on 4 vCPUs (AMD EPYC).", "PBE0-D3(BJ) relaxations and vibrations, in the DFT code (50 atoms): 760 s on 32 vCPUs (AMD EPYC).", "single points in four functionals, with PBE0's charges and bond orders, in the DFT code (50 atoms): 312 s on 32 vCPUs (AMD EPYC).", "PBE0-D3(BJ) relaxations and vibrations, in the DFT code (37 atoms): 526 s on 16 vCPUs (AMD EPYC).", "single points in four functionals, with PBE0's charges and bond orders, in the DFT code (37 atoms): 180 s on 16 vCPUs (AMD EPYC).", "PBE0-D3(BJ) relaxations and vibrations, in the DFT code (13 atoms): 23 s on 4 vCPUs (AMD EPYC).", "single points in four functionals, with PBE0's charges and bond orders, in the DFT code (13 atoms): 56 s on 4 vCPUs (AMD EPYC).", "PBE0 single points without and with spin–orbit coupling, in the DFT code, 2 runs (37 to 50 atoms): 14 to 58 s each on 16 vCPUs (AMD EPYC).", "PBE0 single points without and with spin–orbit coupling, in the DFT code (13 atoms): 5 s on 4 vCPUs (AMD EPYC).", "PBE0-D3(BJ) single points of the two unrelaxed fragments, in the DFT code (37 atoms): 38 s on 16 vCPUs (AMD EPYC)."]}